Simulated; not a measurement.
{"formula": "HfRuI6", "space_group": "P-31m", "property": "band gap", "method": {"name": "HSE06, without phonons or spin–orbit coupling, but for the values that name the coupling", "program": "dft", "known_error": "In our tests on 13 compounds of Ru, Rh or Os without moments, to which it gave under 2.3 eV, HSE06's gap was always wider than the measured one, by 0.35 eV on average."}, "notes": ["The change that spin–orbit coupling makes to the gap is from HSE06 made self-consistent with it."], "values": {"band_gap_eV": 2.29, "gap_type": "indirect", "valence_top_at": "L", "conduction_bottom_at": "M", "least_direct_gap_eV": 2.53, "least_direct_gap_at": "M", "band_gap_with_spin_orbit_eV": 2.21, "least_direct_gap_with_spin_orbit_eV": 2.4}, "structure": {"cell": {"a": 7.142, "c": 6.456}, "sites": [["Hf", "1a", 0, 0, 0], ["Ru", "1b", 0, 0, 0.5], ["I", "6k", 0.3163, 0, 0.2629]], "relaxed_in": "r²SCAN+rVV10", "starting_structure": "a guess, made by putting other elements into another crystal's structure, and relaxing or resizing it with learned potentials"}, "ground_state": {"method": "r²SCAN+rVV10", "program": "dft", "energy_above_hull_meV_per_atom": 0, "band_gap_eV": 1.43, "band_gap_with_spin_orbit_eV": 1.34, "magnetic_order": "none"}, "run_times": {"this_property": ["HSE06 single point with band energies, 2 runs (8 atoms): 21 s (3×3×3 k-mesh, bands at 2 k-points) and 51 s (80 k-points, bands at 3 k-points) on 16 vCPUs (Intel Xeon).", "HSE06+SOC single point with band energies (8 atoms, 3×3×3 k-mesh, bands at 2 k-points): 2.5 min on 32 vCPUs (Intel Xeon).", "Together these used 98 vCPU-minutes."]}}